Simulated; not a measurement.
{"formula": "Sr2CrNbO6", "space_group": "Fm-3m", "property": "refractive index and optical absorption", "method": {"name": "r²SCAN+U by independent particles, moved to HSE06's gap, without excitons, local fields, phonons or spin–orbit coupling", "program": "dft", "known_error": "We have no test on magnets, and in our tests on 54 other crystals with direct gaps over 1.2 eV, it missed the refractive index measured below the gap by 3% on average."}, "notes": ["In a magnet one shift for all transitions is crude, and those within an ion's own shell, which colour many such crystals, are missing. Its magnetic order, with its orbitals, has less symmetry than the given structure, and so adds to any difference between polarisations. Domains, or warmth, would average that part out.", "The onsets share the error of HSE06's gap. In our tests on 44 magnetic insulators of 3d metals, HSE06 missed the measured gap, mostly an edge of absorption, by 0.7 eV on average, and was usually too wide.", "The remaining notes are on the crystal's structure and ground state.", "In our tests on oxides, the gap in r²SCAN with a U missed measured ones by 0.5 eV on average, and was about as often too wide as too narrow.", "r²SCAN+U can choose the wrong magnetic order, or give one to a crystal that really has none."], "caution": "Some of these results are doubtful; see the notes after them.", "values": {"refractive_index_at_long_wavelengths": 2.16, "electronic_permittivity": 4.69, "refractive_index_at_589_nm": 2.23, "abbe_number": 23, "onset_of_direct_absorption_at_1_per_μm_eV": 4.36, "onset_above_band_gap_eV": 1.09, "onset_of_direct_absorption_at_10_per_μm_eV": 4.44, "direct_absorption_at_589_nm_per_μm": 0, "efficiency_of_an_ideal_solar_cell_0.5_μm_thick_by_direct_absorption_percent": 0.0}, "structure": {"cell": {"a": 7.889}, "sites": [["Sr", "8c", 0.25, 0.25, 0.25], ["Cr", "4a", 0, 0, 0], ["Nb", "4b", 0.5, 0.5, 0.5], ["O", "24e", 0.2496, 0, 0]], "relaxed_in": "r²SCAN+U (U = 1 eV on Cr)", "starting_structure": "a calculated one from the Materials Project"}, "ground_state": {"method": "r²SCAN+U", "program": "dft", "energy_above_hull_meV_per_atom": 0, "magnetic_order": "antiferromagnetic"}, "notes_on_the_results": {"notes": ["Every transition is moved up by 1.15 eV, which makes the least direct gap 3.60 eV, as in HSE06. The band gap in HSE06 is 3.27 eV, and without phonons nothing is absorbed between the two.", "The transition across r²SCAN+U's least direct gap is weak: its Kane energy 2|p|²/m is 0.02 eV, as a mean over polarisations. That is summed over the 2 transitions within about 0.03 eV of the lowest. The first transition at that point whose mean Kane energy is 1 eV or more lies 0.93 eV higher.", "Direct absorption that is under 1 per μm, but can still matter in a thick piece, begins at the least direct gap of 3.60 eV.", "The polarisations' onsets lie close together: their spread, from where one reaches 1 per μm to where all do, is 0.05 eV.", "Up to 11 eV, the mean ε₂, smoothed, has peaks of 5.2 at 4.6 eV, 8.6 at 6.4 eV, 4.0 at 8.3 eV and 4.4 at 10.1 eV.", "The order of its spins splits polarisations that the given structure makes alike, so the spread of the onsets is unsure, and the birefringence may owe something to that order."]}, "run_times": {"this_property": ["HSE06 single point with band energies (20 atoms, 32 k-points, bands at 1 k-point, spin-polarised): 48 s on 16 vCPUs (AMD EPYC).", "r²SCAN+U single point with independent-particle optics (20 atoms, 150 k-points, 96 empty bands, spin-polarised): 31 min on 4 vCPUs (AMD EPYC).", "r²SCAN+U single point with independent-particle optics (20 atoms, 150 k-points, 1 k-point for the optics, 68 empty bands, spin-polarised): 34 s on 16 vCPUs (AMD EPYC).", "Together these used 2.4 vCPU-hours."]}}